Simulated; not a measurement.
{"fragment": "SiH3Cl", "formula": "SiH3Cl", "covered_by": "SiCl*, 6 in the cell, or 5.4 a nm²", "face": "CoSi₂(111)", "about": "Part of a network of reactions for the thermal atomic layer deposition of CoSi2 on itself. The slab was cut from the crystal at rev-vdW-DF2's lattice (a = 5.349 Å), and is 10.7 Å thick, with its lowest 50% of atoms held and Si outermost. In rev-vdW-DF2 it had the lowest surface energy of 18 endings of 9 low-index faces that aren't polar, each in its smallest cell, at chemical potentials midway between those of the film's equilibria with its two neighbouring solids. In rev-vdW-DF2's tests of this slab with Cl, CO and an adatom, a finer k-mesh than the energies' moved an energy of adsorption by up to 0.02 eV (1.6%), a wider cell (where the site was the same) by 0.01 eV (1.2%), and more held layers by 0.09 eV (7.5%), where the percentages are of those energies' mean size.", "method": "Plane-wave PAW DFT in our DFT code. rev-vdW-DF2 made the structures and vibrations, from starts that learned potentials proposed, and r²SCAN+rVV10, optB88-vdW and RPBE are single points on those structures. optB88-vdW is close kin to rev-vdW-DF2, so their agreement shows little. RPBE has no dispersion, so it binds large fragments too weakly, to the slab and to each other. A star marks what is adsorbed. Energies are electronic, with no zero-point energy unless they say so. PET-MAD ran with D3 dispersion. The slab is Co36Si72, with its lowest 54 atoms held, in a cell of 1.12 nm² by 30 Å, with a dipole correction. Its k-mesh is 2×2 shifted for structures and 3×3 shifted for energies, which are extrapolated from a Gaussian smearing of 0.2 eV. Each energy had a search for lower electronic states. rev-vdW-DF2's also tested for a magnet, and the other methods have spin only where it found one. In a bond or a structure the slab's atoms are marked (s) and the layer's (l), and z is from the slab's highest atom under the layer alone. Atoms count as bonded within 1.22 times the sum of their covalent radii plus 0.1 Å, and hollows of different stacking aren't told apart. Wavenumbers are with the slab held still, so by the reduced mass the stretch of a bond to one of its atoms is too low, by up to about half where that atom is much the lighter. The layer is held still too, so the stretch of a heavy atom's bond to one of its light atoms can be several times too low. The layer's copies are spectators, and whatever the equation names is added to them. Every structure has that same count, which stay whole on the slab but are arranged anew, and its energy is taken against the layer alone, as its own search arranged it, which needn't be the lowest way. What is added can squeeze the spectators into the rest of a small cell, which can cost more than on a wide face at this coverage. Only a metal atom that is added, bare or in a complex, may bond to spectators, and not if one of its ligands is their like. Any other bond to one counts as another species, and so as another step. Whether such a layer would form, or last at a process's temperature, isn't tested here.", "the_layer_alone_in_rev-vdW-DF2": {"copies_by_their_bonds": {"Si to 1 Co and 2 Si": 6}, "contacts_of_bonding_length_between_copies": {"Si–Si": 6}}, "known_errors": ["Against 9 binding energies of H, O and small molecules on Ru, Rh and Ir, derived from measurements, the mean absolute error was 0.33 eV (29% of the mean size) in rev-vdW-DF2, 0.49 (43%) in r²SCAN+rVV10, 0.33 (29%) in optB88-vdW and 0.29 (25%) in RPBE. In rev-vdW-DF2, all of them were too strong. RPBE's error is mostly that of NH₃ and two alkanes, which it binds too weakly or not at all. In rev-vdW-DF2, 7 differences between them of over 0.2 eV (0.61 on average) were 25% off, and 100% had the right sign. So rev-vdW-DF2 missed our pass mark (0.2 eV and 25%, with differences under 50% off and 85% right in sign). Trends between faces are barely tested. No measured case had a halogen, a precursor or a large ligand, or was on Mo or a compound.", "That check is of clean faces. Among spectators only two values were checked, water's binding among O on Ru and CO's barrier to burning among O on Rh (with 0.44 of a layer, against the measured 0.5), and the mean absolute error was 0.18 eV (20% of the mean size) in rev-vdW-DF2, 0.33 (37%) in r²SCAN+rVV10, 0.18 (21%) in optB88-vdW and 0.27 (30%) in RPBE. These are too few for a pass.", "A lower arrangement may exist. A fragment that is no step's reactant has seldom had such a start.", "Of 161 random states and tops on covered faces, a search twice as long from another seed found one lower by over 0.1 eV for 29 (18%), by 1.12 eV at most, and only a higher one for 25. It found one for 1 of the 2 that had none.", "In 14 random cases with no spin in the narrower cells, VASP's r²SCAN+rVV10 gave the saddles' heights over their two ends within 0.008 eV of this program's on average (1.0% of their mean size), and 0.04 eV at worst."], "search": "The learned potential PET-MAD relaxed 56 starts, and then 32 changes to the lowest. The starts brought the free molecule down onto the layer or into a hole in it, or took its poses from the clean face, so a lower form may lie behind a barrier. Some were set aside, as a spectator broke up (1 start). Another learned potential relaxed the lowest again. DFT relaxed 3 of the proposed structures.", "reaction": "SiH3Cl(g) → SiH3Cl*", "its_energy_eV": {"covered": {"rev-vdW-DF2": -0.42, "r²SCAN+rVV10": -0.4, "optB88-vdW": -0.55, "RPBE": 0.22, "range": "0.77 eV, 194% of their mean size (0.15 eV without RPBE)", "signs": "differ, but only by RPBE's"}, "clean": {"rev-vdW-DF2": -0.29, "r²SCAN+rVV10": -0.29, "optB88-vdW": -0.36, "RPBE": 0.14}}, "rise_from_the_clean_face_eV": {"rev-vdW-DF2": -0.13, "r²SCAN+rVV10": -0.11, "optB88-vdW": -0.18, "RPBE": 0.08, "range": "0.26 eV, 208% of their mean size (0.07 eV without RPBE)", "signs": "differ, but only by RPBE's"}, "in_rev-vdW-DF2": {"bonded": "it lies clear of the slab", "bonded_on_the_clean_face": "no bond to the slab", "bonds_to_the_slab_Å": "none, and the nearest contact is 3.08 Å", "own_bonds_Å": {"Si1–H2": 1.49, "Si1–H3": 1.49, "Si1–H4": 1.49, "Si1–Cl5": 2.08}, "bader_charge_e": -0.03, "bader_charges_e": {"Si1": 2.68, "H2": -0.65, "H3": -0.65, "H4": -0.64, "Cl5": -0.76}, "work_function_eV": {"the_layer_alone": 4.97, "with_it": 4.97}, "wavenumbers_cm-1": "17 31 41 59 65 83 509 632 637 897 907 915 2159 2178 2185", "to_the_nearest_spectators_Å": ["Cl5–Cl(l) 3.66", "Cl5–Cl(l) 3.73", "Si1–Cl(l) 3.99"], "structure_Å": "Si1 0.00 0.00 3.66; H2 0.00 1.04 2.59; H3 1.00 -1.06 3.35; H4 0.27 0.61 4.99; Cl5 -1.89 -0.86 3.71; Cl(l) -0.29 -4.14 3.37; Cl(l) -3.94 2.23 3.33; Cl(l) 3.31 2.20 3.33"}, "run_times": ["a search for a fragment's layers with the learned potential PET-MAD (144 atoms): 2,757 s on 16 vCPUs (AMD EPYC).", "anneals by molecular dynamics, and relaxations with a learned potential, and not DFT (120 atoms): 123 s on one shared H100.", "relaxations with a learned potential, and not DFT, 2 runs (120 to 125 atoms): 1 s each on one shared H100.", "rev-vdW-DF2 relaxation of a slab in our DFT code, 6 runs (120 to 125 atoms): 65 to 382 s each on 16 vCPUs (AMD EPYC, Intel Xeon).", "rev-vdW-DF2 single point on a slab in our DFT code, with a search for lower electronic states, 4 runs (120 to 125 atoms): 93 to 662 s each on 16 vCPUs (AMD EPYC, Intel Xeon).", "a search for a fragment's poses with the learned potential PET-MAD (113 atoms): 279 s on 16 vCPUs (AMD EPYC).", "a search for a fragment's poses among spectators with the learned potential PET-MAD (125 atoms): 545 s on 16 vCPUs (AMD EPYC).", "r²SCAN+rVV10 single point on a slab in our DFT code, with a search for lower electronic states, 2 runs (120 to 125 atoms): 187 to 380 s each on 16 vCPUs (AMD EPYC).", "optB88-vdW single point on a slab in our DFT code, with a search for lower electronic states, 2 runs (120 to 125 atoms): 47 to 88 s each on 16 vCPUs (AMD EPYC).", "RPBE single point on a slab in our DFT code, with a search for lower electronic states, 2 runs (120 to 125 atoms): 55 to 191 s each on 16 vCPUs (AMD EPYC, Intel Xeon).", "rev-vdW-DF2 force constants of an adsorbate by finite differences in our DFT code (125 atoms): 943 s on 16 vCPUs (Intel Xeon)."]}